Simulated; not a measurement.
{"formula": "Zr8In", "space_group": "I4/mmm", "property": "orbital make-up of the electronic states", "method": {"name": "r²SCAN, with Löwdin's projections of the states", "program": "our DFT code", "known_error": "In our tests on 61 crystals, our DFT code and VASP agreed within 0.05 eV on a centre and 1 point on a share nine times in ten, but another choice of orbitals often changes a share by 10 to 60% of itself, and typically moves a centre by 0.1 eV, or by 0.3 for an early metal's d and 0.7 for a metal's p."}, "notes": ["Our DFT code projects the states on free atoms' orbitals, made orthogonal by Löwdin's method, and our own script averages over energy, so counts and shares are approximate.", "A shell's centre is the mean energy of the middle 80% of its filled states, over all its element's atoms, and its marks are the means around their 10% and 90% points. Its count includes its share of the bonds, so a formally empty shell has one too.", "Energies are from the Fermi level, and states are counted down to −17 eV. A shell may have gaps between its marks, so its centre is a mean and needn't be a level. Weight in a distant band can pull a mark far out, and the centre too.", "Densities of states are of both spins, and are converged to about 5%, except beside narrow peaks and in dips. Those at the Fermi level are averaged over about 0.1 eV, so beside a steep edge they take in its tail.", "The rest of the states lies in shells that aren't named, such as most elements' outer s, or in no orbital, as between the atoms. Most metals' empty p shells aren't projected on, so their neighbours' counts and shares take in part of that weight.", "These states are calculated without spin–orbit coupling, which would split In 5p."], "structure": {"cell": {"a": 9.755, "c": 4.351}, "sites": [["Zr", "8h", 0.3339, 0.3339, 0], ["Zr", "8i", 0.3334, 0, 0], ["In", "2a", 0, 0, 0]], "relaxed_in": "r²SCAN", "starting_structure": "a calculated one from the Alexandria database"}, "values": {"filled_shells": {"Zr 4d": {"electrons_per_atom": 3.1, "centre_eV": -1.34, "lower_mark_eV": -2.8, "upper_mark_eV": -0.3}, "In 5s": {"electrons_per_atom": 1.2, "centre_eV": -6.09, "lower_mark_eV": -6.8, "upper_mark_eV": -3.2}, "In 5p": {"electrons_per_atom": 2.6, "centre_eV": -2.15, "lower_mark_eV": -3.8, "upper_mark_eV": -0.5}}, "states_at_the_fermi_level_per_eV_per_atom": 0.96, "mean_states_per_eV_per_atom_in_ranges_from_the_fermi_level": {"−1.5 to 0 eV": 1.19, "−0.3 to 0 eV": 1.08, "0 to 0.3 eV": 1.03, "0 to 1.5 eV": 1.08}, "shares_at_the_fermi_level_percent": {"Zr 4d": 86, "In 5p": 3, "In 5s": 1, "the rest": 10}, "states_at_the_fermi_level_per_eV_per_atom_of_its_element": {"Zr 4d": 0.93, "In 5s": 0.077, "In 5p": 0.29}}, "ground_state": {"method": "r²SCAN", "program": "our DFT code", "energy_above_hull_meV_per_atom": 37, "magnetic_order": "none"}, "notes_on_the_results": {"notes": ["Within 1.5 eV of the Fermi level the density of states, per eV and atom and averaged over about 0.1 eV, is highest (1.55) at −0.60 eV. It stays above half of that from −2.43 to +1.33 eV, which reaches beyond those 1.5 eV. Within 1.5 eV of the Fermi level it is lowest (0.69) at +1.40 eV."]}, "run_times": {"this_property": ["Our DFT code, r²SCAN single point with density of states (9 atoms, 9×9×9 k-mesh, 17×17×17 k-mesh for the density of states): 38 s on 16 vCPUs (AMD EPYC)."]}}